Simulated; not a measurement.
{"formula": "BaRu2Si2", "space_group": "I4/mmm", "property": "Bader charges", "method": {"name": "r²SCAN, with Bader's analysis of the density", "program": "our DFT code", "known_error": "In our tests on over 100 crystals, our DFT code's and VASP's mean charges of an element differed by 0.01 e in the median, and by about 0.3 e at most, in perchlorates, where our DFT code's match a calculation with all the electrons."}, "notes": ["A Bader charge is not an oxidation state: in a salt it's usually smaller, and in an alloy it also counts how the atoms share the space.", "Our own script averages the atoms' charges, and gives any maximum of the density on a bond between two like atoms of a non-metal or metalloid to those atoms.", "Electrons between the atoms, as in an electride, count as an atom's unless the density has a maximum there."], "structure": {"cell": {"a": 4.281, "c": 11.293}, "sites": [["Ba", "2a", 0, 0, 0], ["Ru", "4d", 0, 0.5, 0.25], ["Si", "4e", 0, 0, 0.335]], "relaxed_in": "r²SCAN", "starting_structure": "a calculated one, made by putting other elements into a structure from the Materials Project or the Crystallography Open Database and relaxing it with the learned potential PET-OMat"}, "values": {"mean_charges_e": {"Ba": 1.31, "Ru": -1.0, "Si": 0.35}, "mean_basin_volumes_Å3": {"Ba": 25.8, "Ru": 21.2, "Si": 17.6}}, "ground_state": {"method": "r²SCAN", "program": "our DFT code", "energy_above_hull_meV_per_atom": 33, "magnetic_order": "none"}, "notes_on_the_results": {"notes": ["The remaining notes are on the crystal's structure and ground state.", "The crystal lies 33 meV per atom above another structure of this formula, one built by analogy with a form of BaRu₂Ge₂, in space group Fddd."]}, "run_times": {"this_property": ["Our DFT code, r²SCAN single point with Bader charges (5 atoms, 864 k-points): 26 s on 4 vCPUs (Intel Xeon)."]}}